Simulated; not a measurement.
{"formula": "Rb2WI6", "space_group": "I4/m", "property": "band gap", "method": {"name": "HSE06, without phonons or spin–orbit coupling", "program": "dft", "known_error": "In our one test on a magnet of a 4d or 5d metal HSE06's gap was about 2 eV wider than the measured one, and in 44 magnetic insulators of 3d metals it missed by 0.7 eV on average."}, "notes": ["Whether the gap is direct is judged in the zone of the magnetic cell, which is twice as large as the crystal's primitive cell and folds its bands.", "Spin–orbit coupling, which is left out, may narrow this gap.", "In our tests on 207 iodides, it took 0.2 eV off the gap in the median, and up to 0.5.", "An atomic sphere holds only a third to three quarters of a 4d or 5d ion's spin.", "The remaining notes are on the crystal's structure and ground state.", "The magnetic orders were compared without spin–orbit coupling, which is strong on W, and can change which is lowest.", "r²SCAN+U+rVV10 can choose the wrong magnetic order, or give one to a crystal that really has none."], "caution": "The crystal's structure or ground state is in some doubt; see the notes after the results.", "values": {"band_gap_eV": 1.05, "gap_type": "direct", "least_direct_gap_eV": 1.05, "band_gap_with_spin_orbit_eV": null, "sizes_of_the_largest_moments_within_atomic_spheres_μB": {"W": 1.51}}, "structure": {"cell": {"a": 7.665, "c": 12.308}, "sites": [["Rb", "4d", 0, 0.5, 0.25], ["W", "2a", 0, 0, 0], ["I", "4e", 0, 0, 0.2296], ["I", "8h", 0.1962, 0.3022, 0]], "relaxed_in": "r²SCAN+U+rVV10 (U = 3 eV on W)", "starting_structure": "a calculated one from the Open Quantum Materials Database"}, "ground_state": {"method": "r²SCAN+U+rVV10", "program": "dft", "energy_above_hull_meV_per_atom": 3, "band_gap_eV": 1.1, "band_gap_with_spin_orbit_eV": 0.78, "magnetic_order": "antiferromagnetic"}, "notes_on_the_results": {"notes": ["HSE06 with spin–orbit coupling isn't set up here for magnets. The change that the coupling makes in r²SCAN+U+rVV10 would leave a gap of 0.72 eV, but what it does to this partly filled shell there needn't hold in HSE06.", "The remaining notes are on the crystal's structure and ground state.", "The ground state's band edges weren't searched for again with spin–orbit coupling, so its gap with that may be too wide.", "The gap in r²SCAN+U+rVV10 may be too narrow, but a U on Mo or W can also open a gap in a crystal that is really a metal."]}, "run_times": {"this_property": ["HSE06 single point with band energies, 2 runs (18 atoms, 12 k-points, bands at 6 k-points, spin-polarised): 67 to 94 s each on 32 vCPUs.", "PBEsol+U single point, 2 runs (18 atoms, 4 k-points, spin-polarised): 10 to 16 s each on 4 vCPUs (Intel Xeon).", "PBEsol+U search for the lowest filling of the orbitals (18 atoms, 4 k-points, spin-polarised, light settings): 2.5 min on 4 vCPUs (Intel Xeon).", "Together these used 98 vCPU-minutes."]}}